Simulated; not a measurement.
{"material": "amorphous SiO₂/largely crystalline HfO₂ with an oxide layer of 75% In and 25% Ho", "family": "dipole layers between amorphous silica and largely crystalline hafnia", "design": {"dopant": "Ho", "codopant": "In", "share": 75}, "added_cations_1e14_per_cm2": {"Ho": 1.81, "In": 5.44}, "method": "Learned potentials made this structure. NEP89 quenched the two films, and PET-MAD relaxed them, and then, with every mass set to 25 u, melted the middle of the stack at 5000 K, held it at 3200 K for 4.5 ps, cooled it to 1400 K in 9 ps and then to 100 K, and relaxed it. r²SCAN in our DFT code at 500 eV (PAW, Γ point, dipole correction) then relaxed it for up to 12 steps, towards 0.12 eV/Å. Atoms tagged 0 stayed where the potentials put them, and those tagged 2 moved as one body. The undoped stacks' and crystalline oxides' values were calculated beforehand in our DFT code, with the same PAW files. A threshold shift is the vacuum step of a blank, which is the same stack with a layer of HfO₂, less this stack's. The learned potential is poor for open 4f shells, so it melted Y in place of Ho, and only the DFT relaxation tells the two apart. There Ho is trivalent, with its 4f electrons held in the core, so their levels are left out of the gap.", "check_against_measurements": "This method missed its check: for six elements, differences between mean shifts were 0.32 V off, where 0.25 was allowed and predicting no change gives 0.44. That supports a large change's direction, and not its size. The other quantities are unchecked. No measured shift was compared for Ho. No measured shift was compared for In.", "limits": "There is no silicon channel, gate metal or fixed charge, and the layer was put at the interface by hand. The potentials have no explicit long-range electrostatics. PET-MAD's energies favour large dipoles more than r²SCAN's do, so it probably exaggerates differences between layers. The slab's free faces can set its gap. The melt's height is fixed by an assumed volume for each oxide, which the added thickness mostly repeats.", "note": "This is one small glass. Its step scatters from glass to glass by 0.6 to 1.2 V, depending on the layer, so only the mean of many is a prediction. A state's shares are as our DFT code divides it among the atoms, and another division would give other shares.", "caution": "Some of these results are doubtful; see the notes after them.", "zero_of_the_shifts": "The blank only adds HfO₂ to HfO₂, which should shift nothing, yet its vacuum step lies 0.26 ± 0.05 V from that of the stack with no layer, for an unknown cause. So the zero of these shifts is unsure by about that much, and those from the blank were mostly more negative than the measured ones. This layer's mean shift is negative from the blank and positive from the stack with no layer, so the calculation doesn't show which way it moves a threshold.", "threshold_shift_of_all_cells_V": {"mean": -0.193, "standard_error": 0.067, "cells": 126, "mean_from_the_stack_with_no_layer": 0.059}, "r2SCAN": {"vacuum_step_hafnia_less_silica_eV": -1.699, "slab_gap_eV": 2.832, "highest_filled_state_shares": {"O": 0.95, "Si": 0.0, "Hf": 0.0, "Ho": 0.0, "In": 0.04}, "lowest_empty_state_shares": {"O": 0.54, "Si": 0.03, "Hf": 0.05, "Ho": 0.01, "In": 0.37}, "threshold_shift_V": -0.003, "largest_force_left_eV_per_angstrom": 0.067, "dopants": {"Ho": {"effective_coordination_number": 4.79, "oxygen_bond_angstrom": 2.257, "share_of_its_oxygens_on_Si": 0.45, "share_of_its_oxygens_on_Hf": 0.55}, "In": {"effective_coordination_number": 4.54, "oxygen_bond_angstrom": 2.135, "share_of_its_oxygens_on_Si": 0.57, "share_of_its_oxygens_on_Hf": 0.48}}, "Si_O_Si_bridges": 41, "oxygens_on_one_Si": 14, "O_O_bonds": 0}, "structure_from_the_learned_potentials": {"cell_angstrom": [10.5, 10.5, 29.0], "elements": "O O O O O Si Si Si Si O Si Si O O O O O O O O Si Si O O Si Si O O O O Si O O Si Si O O Si O O Si Si Si Si O Si O O O O O O Si Si O O O Si O O O O O Si O O O O O Si O O Hf O Hf Hf Hf Hf O O O O O O O O O O O Hf O O O O O O O O O O O O O O Hf Hf Hf O O O O O Hf Hf Hf O O O O O Hf Hf Hf Hf Hf Hf O Hf O Hf Hf O O O O O Hf Hf O O Hf O O O Ho In O O O Ho O O In In O In In O O O O O O In", "tags": "01101001111001001110010101100011110000111111101110000111000000000011100122111121112121122122212112121221121221212121121212212222112211112122211211111111111111111111", "positions_angstrom": [[1.5, 6.109, 8.617], [10.027, 6.413, 12.394], [8.9, 8.915, 11.939], [9.453, 1.032, 5.291], [1.458, 5.641, 13.887], [4.208, 8.184, 6.296], [9.647, 2.476, 6.085], [9.075, 7.33, 11.496], [2.551, 1.523, 14.007], [3.588, 9.422, 10.551], [6.906, 3.854, 9.367], [3.072, 6.487, 8.484], [7.533, 4.379, 7.987], [7.936, 1.539, 12.035], [8.498, 3.562, 5.672], [2.8, 2.696, 7.61], [2.24, 1.637, 9.911], [0.566, 3.319, 11.227], [9.519, 0.092, 14.116], [9.347, 2.106, 7.649], [7.524, 4.675, 6.4], [6.673, 1.616, 11.04], [7.769, 8.031, 7.729], [4.016, 0.896, 13.713], [6.704, 9.218, 7.759], [0.337, 7.226, 8.964], [7.526, 6.805, 11.803], [3.265, 4.152, 5.525], [8.193, 6.123, 6.016], [9.105, 8.671, 5.489], [1.988, 2.594, 11.214], [3.23, 3.655, 11.372], [9.336, 0.519, 9.787], [4.814, 3.911, 11.224], [9.963, 10.041, 5.802], [0.976, 9.902, 5.282], [5.645, 8.907, 6.574], [2.952, 1.328, 8.474], [5.921, 0.175, 10.962], [1.851, 1.491, 12.483], [7.139, 5.235, 11.99], [2.692, 8.059, 10.68], [1.795, 7.265, 13.663], [5.261, 1.031, 14.734], [9.553, 7.085, 9.953], [2.338, 2.895, 6.053], [5.59, 2.585, 11.773], [3.535, 6.831, 10.001], [7.688, 4.558, 10.601], [3.351, 7.867, 7.649], [0.69, 3.065, 5.921], [9.98, 10.101, 7.424], [4.397, 5.188, 6.164], [4.877, 10.086, 9.834], [5.803, 9.009, 9.094], [5.499, 5.112, 12.105], [5.934, 4.643, 5.96], [2.359, 10.478, 5.898], [3.961, 5.355, 7.732], [3.424, 9.337, 5.476], [2.252, 0.192, 7.53], [2.692, 1.472, 5.303], [4.458, 0.77, 8.738], [8.807, 7.499, 6.622], [10.143, 7.243, 7.486], [4.354, 6.725, 5.549], [1.301, 8.306, 9.807], [7.048, 2.243, 9.589], [5.312, 4.13, 9.678], [9.003, 0.622, 8.206], [7.481, 0.161, 7.776], [2.37, 7.596, 12.179], [3.964, 5.006, 23.289], [5.114, 3.255, 23.713], [7.973, 8.615, 19.632], [10.104, 1.464, 15.632], [0.43, 6.828, 17.965], [2.822, 8.596, 19.613], [10.364, 3.265, 23.717], [1.401, 10.023, 20.058], [1.743, 8.663, 17.752], [0.497, 1.462, 17.769], [2.672, 3.262, 23.664], [1.856, 5.234, 17.647], [5.434, 5.006, 21.9], [9.051, 2.945, 19.161], [0.329, 3.462, 16.292], [5.433, 8.508, 21.897], [10.36, 10.264, 23.712], [9.528, 8.69, 15.061], [7.918, 10.262, 23.663], [7.96, 8.512, 21.706], [5.435, 1.509, 21.895], [9.762, 8.164, 18.913], [2.669, 10.259, 23.66], [5.198, 8.366, 13.204], [8.337, 2.22, 16.011], [2.713, 1.514, 21.705], [5.697, 2.579, 15.045], [2.711, 8.513, 21.7], [9.002, 0.026, 19.407], [5.111, 10.258, 23.71], [5.108, 6.756, 23.712], [7.134, 5.141, 17.897], [5.58, 6.569, 17.98], [1.299, 10.264, 22.187], [5.562, 10.02, 17.837], [7.962, 5.01, 21.708], [10.36, 6.761, 23.713], [5.329, 5.729, 16.139], [7.917, 6.765, 23.663], [2.96, 7.544, 14.813], [6.552, 3.258, 22.188], [7.622, 1.531, 19.582], [1.302, 3.265, 22.189], [4.038, 9.983, 18.965], [7.059, 6.713, 20.0], [7.964, 1.514, 21.706], [6.617, 10.189, 20.014], [7.921, 3.262, 23.664], [0.323, 3.421, 18.32], [3.962, 8.507, 23.286], [9.212, 8.511, 23.291], [8.069, 4.839, 19.594], [6.548, 6.758, 22.188], [9.215, 5.011, 23.292], [2.668, 6.763, 23.656], [3.967, 1.508, 23.288], [9.862, 5.298, 18.763], [0.19, 10.127, 18.448], [6.55, 10.26, 22.187], [0.183, 8.513, 21.901], [1.613, 6.78, 19.92], [6.736, 3.323, 20.093], [4.118, 6.977, 19.341], [1.645, 3.569, 19.83], [9.216, 1.514, 23.292], [2.951, 5.139, 19.496], [0.185, 1.517, 21.901], [2.713, 5.008, 21.703], [1.297, 6.762, 22.184], [9.963, 2.584, 13.754], [6.812, 8.388, 18.02], [0.183, 5.012, 21.899], [9.906, 0.624, 11.904], [2.894, 9.315, 15.928], [10.216, 7.115, 16.224], [0.662, 8.354, 13.971], [9.869, 9.992, 16.568], [5.997, 3.495, 17.009], [4.539, 4.596, 18.431], [6.368, 1.437, 17.997], [7.025, 9.163, 12.983], [10.245, 4.435, 12.821], [4.671, 8.29, 16.811], [1.879, 4.576, 15.575], [5.319, 7.332, 14.881], [2.696, 3.01, 14.573], [7.919, 4.455, 13.191], [6.615, 0.443, 14.088], [7.658, 8.14, 14.737], [4.692, 0.257, 16.085], [1.799, 0.523, 15.091], [7.727, 2.43, 14.005]]}, "structure_after_r2SCAN": {"cell_angstrom": [10.5, 10.5, 29.0], "elements": "O O O O O Si Si Si Si O Si Si O O O O O O O O Si Si O O Si Si O O O O Si O O Si Si O O Si O O Si Si Si Si O Si O O O O O O Si Si O O O Si O O O O O Si O O O O O Si O O Hf O Hf Hf Hf Hf O O O O O O O O O O O Hf O O O O O O O O O O O O O O Hf Hf Hf O O O O O Hf Hf Hf O O O O O Hf Hf Hf Hf Hf Hf O Hf O Hf Hf O O O O O Hf Hf O O Hf O O O Ho In O O O Ho O O In In O In In O O O O O O In", "tags": "01101001111001001110010101100011110000111111101110000111000000000011100122111121112121122122212112121221121221212121121212212222112211112122211211111111111111111111", "positions_angstrom": [[1.5, 6.109, 8.617], [9.985, 6.572, 12.469], [8.916, 9.017, 11.863], [9.453, 1.032, 5.291], [1.484, 5.73, 13.755], [4.208, 8.184, 6.296], [9.647, 2.476, 6.085], [9.075, 7.428, 11.468], [2.61, 1.629, 13.838], [3.594, 9.474, 10.521], [6.908, 3.886, 9.359], [3.072, 6.487, 8.484], [7.533, 4.379, 7.987], [7.956, 1.612, 11.959], [8.498, 3.562, 5.672], [2.8, 2.696, 7.61], [2.224, 1.682, 9.882], [0.591, 3.492, 11.124], [9.54, 0.199, 13.946], [9.347, 2.106, 7.649], [7.524, 4.675, 6.4], [6.678, 1.668, 10.993], [7.769, 8.031, 7.729], [4.058, 0.969, 13.514], [6.704, 9.218, 7.759], [0.361, 7.25, 8.941], [7.525, 6.879, 11.698], [3.265, 4.152, 5.525], [8.193, 6.123, 6.016], [9.105, 8.671, 5.489], [1.982, 2.715, 11.121], [3.248, 3.734, 11.309], [9.328, 0.544, 9.775], [4.83, 3.98, 11.198], [9.963, 10.041, 5.802], [0.976, 9.902, 5.282], [5.645, 8.907, 6.574], [2.952, 1.328, 8.474], [5.955, 0.208, 10.941], [1.827, 1.606, 12.375], [7.158, 5.316, 11.942], [2.712, 8.109, 10.598], [1.816, 7.348, 13.559], [5.269, 1.169, 14.572], [9.612, 7.108, 9.963], [2.338, 2.895, 6.053], [5.597, 2.637, 11.727], [3.563, 6.857, 9.98], [7.705, 4.57, 10.591], [3.351, 7.867, 7.649], [0.69, 3.065, 5.921], [9.98, 10.101, 7.424], [4.397, 5.188, 6.164], [4.899, 10.103, 9.823], [5.818, 9.011, 9.104], [5.52, 5.172, 12.085], [5.934, 4.643, 5.96], [2.359, 10.478, 5.898], [3.961, 5.355, 7.732], [3.424, 9.337, 5.476], [2.252, 0.192, 7.53], [2.692, 1.472, 5.303], [4.458, 0.77, 8.738], [8.807, 7.499, 6.622], [10.143, 7.243, 7.486], [4.354, 6.725, 5.549], [1.339, 8.362, 9.706], [7.021, 2.271, 9.534], [5.327, 4.199, 9.658], [9.003, 0.622, 8.206], [7.481, 0.161, 7.776], [2.342, 7.655, 12.072], [4.11, 5.142, 22.972], [5.26, 3.392, 23.397], [8.093, 8.746, 19.325], [10.176, 1.574, 15.438], [0.531, 6.95, 17.682], [2.94, 8.711, 19.311], [10.51, 3.401, 23.401], [1.54, 10.15, 19.759], [1.843, 8.777, 17.465], [0.564, 1.582, 17.513], [2.818, 3.399, 23.348], [1.993, 5.385, 17.386], [5.58, 5.143, 21.583], [9.163, 3.082, 18.858], [0.504, 3.583, 16.024], [5.579, 8.644, 21.581], [10.506, 10.4, 23.396], [9.533, 8.79, 14.852], [8.065, 10.399, 23.347], [8.107, 8.648, 21.389], [5.581, 1.646, 21.578], [9.889, 8.282, 18.656], [2.815, 10.396, 23.344], [5.191, 8.494, 12.985], [8.43, 2.371, 15.867], [2.859, 1.651, 21.389], [5.718, 2.712, 14.878], [2.857, 8.65, 21.384], [9.124, 0.147, 19.142], [5.257, 10.395, 23.394], [5.255, 6.893, 23.396], [7.249, 5.29, 17.583], [5.694, 6.715, 17.683], [1.445, 10.401, 21.871], [5.666, 10.147, 17.58], [8.108, 5.147, 21.392], [10.506, 6.897, 23.397], [5.345, 5.809, 15.888], [8.063, 6.901, 23.347], [3.029, 7.572, 14.668], [6.699, 3.395, 21.871], [7.752, 1.661, 19.268], [1.448, 3.401, 21.873], [4.176, 10.096, 18.739], [7.172, 6.845, 19.698], [8.11, 1.65, 21.39], [6.742, 10.318, 19.703], [8.067, 3.398, 23.348], [0.443, 3.549, 18.039], [4.108, 8.644, 22.97], [9.358, 8.648, 22.975], [8.184, 4.974, 19.277], [6.694, 6.895, 21.872], [9.361, 5.147, 22.976], [2.814, 6.9, 23.34], [4.113, 1.645, 22.972], [9.984, 5.416, 18.471], [0.298, 10.243, 18.18], [6.696, 10.396, 21.871], [0.329, 8.65, 21.585], [1.732, 6.908, 19.636], [6.857, 3.458, 19.766], [4.239, 7.087, 19.052], [1.764, 3.693, 19.543], [9.362, 1.65, 22.976], [3.077, 5.265, 19.217], [0.331, 1.654, 21.585], [2.859, 5.145, 21.387], [1.444, 6.899, 21.868], [9.99, 2.666, 13.569], [6.935, 8.516, 17.716], [0.329, 5.149, 21.583], [9.954, 0.762, 11.834], [2.96, 9.415, 15.667], [10.205, 7.218, 15.998], [0.788, 8.529, 13.907], [9.896, 10.091, 16.349], [6.083, 3.619, 16.831], [4.655, 4.686, 18.175], [6.469, 1.555, 17.715], [7.008, 9.331, 12.811], [10.277, 4.567, 12.763], [4.773, 8.42, 16.55], [2.129, 4.682, 15.384], [5.379, 7.403, 14.616], [2.858, 3.119, 14.353], [7.943, 4.579, 13.158], [6.639, 0.55, 14.006], [7.64, 8.247, 14.54], [4.659, 0.422, 15.916], [1.844, 0.67, 14.929], [7.754, 2.546, 13.894]]}, "notes_on_the_results": {"known_limit": "Where our DFT code holds a lanthanide's 4f shell in the core, it uses pslibrary's PAW files with an added f projector. That projector was set by agreement with VASP, so a repeat in VASP isn't wholly independent. "}, "run_times": ["melt and quench of 2 cells with the learned potential PET-MAD, 64 runs (164 atoms): 1,989 to 6,169 s each on 4 vCPUs (AMD EPYC, Intel Xeon).", "r²SCAN relaxation in our DFT code, 128 runs (164 atoms): 141 to 1,187 s each on 16 vCPUs (AMD EPYC, Intel Xeon).", "HSE06 single point in our DFT code, 4 runs (164 atoms): 423 to 1,317 s each on 16 vCPUs (AMD EPYC, Intel Xeon)."]}